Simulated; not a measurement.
{"formula": "NaPtNpO6", "space_group": "P-31c", "property": "spin–orbit splittings at the band edges", "method": {"name": "r²SCAN with spin–orbit coupling", "program": "dft", "known_error": "In our tests on 11 semiconductors with no atom heavier than tellurium, r²SCAN's split-off energies were typically 5% under the measured ones (in Carrier and Wei, arXiv:cond-mat/0403409), while its gaps are usually too narrow, and its spin splittings have had only one test against measurement (Sakano et al., arXiv:1205.3005)."}, "notes": ["The bands, and so the gap, were made self-consistent with spin–orbit coupling, with no atom moved.", "The crystal has an inversion, which with time reversal keeps every level twofold, so no band's spins are split.", "The remaining notes are on the crystal's structure and ground state.", "The ground state's two gaps alone don't show whether spin–orbit coupling has inverted the bands.", "Where empty 5f levels set the gap, that in r²SCAN can be far narrower than a hybrid functional's, and we haven't tested it against measurement."], "structure": {"cell": {"a": 5.276, "c": 10.217}, "sites": [["Na", "2b", 0, 0, 0], ["Pt", "2c", "1/3", "2/3", 0.25], ["Np", "2d", "2/3", "1/3", 0.25], ["O", "12i", 0.0026, 0.3558, 0.1441]], "relaxed_in": "r²SCAN", "starting_structure": "a calculated one from the Alexandria database"}, "values": {"r²SCAN_gap_without_the_coupling_eV": 0.47, "r²SCAN_gap_with_the_coupling_eV": 0.37, "valence_top_at": "Γ", "conduction_bottom_at": "Γ", "valence_spin_splitting_meV": 0, "valence_spin_splitting_coefficient_α_eV_Å": 0, "conduction_spin_splitting_meV": 0, "conduction_spin_splitting_coefficient_α_eV_Å": 0}, "ground_state": {"method": "r²SCAN", "program": "dft", "energy_above_hull_meV_per_atom": 124, "magnetic_order": "none"}, "notes_on_the_results": {"notes": ["Without the coupling, neither edge is a threefold level that lies clear of the other bands, so no split-off energy is given."]}, "run_times": {"this_property": ["r²SCAN+SOC single point with band energies (18 atoms, 75 k-points, with a search for the band edges over many further k-points): 3.2 min on 16 vCPUs (Intel Xeon)."]}}